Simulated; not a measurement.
{"formula": "FrCuGaF6", "space_group": "Imma", "property": "altermagnetism and spin splitting", "method": {"name": "r²SCAN", "program": "dft", "known_error": "Its classing of a given order agreed with a second analysis for all 137 antiferromagnets in our tests, and r²SCAN overstated the largest splitting by 40% in the one metal that we set against photoemission (Yang et al., arXiv:2405.12575)."}, "notes": ["These values belong to the calculated collinear order, which may well not be the real one, and another order would have others.", "The remaining notes are on the crystal's structure and ground state.", "Nearly all the compounds of Fr from which the hull is built are copies of like elements' compounds, so a missing competing phase is likelier than usual.", "r²SCAN can choose the wrong magnetic order, or give one to a crystal that really has none."], "caution": "Some of these results are doubtful; see the notes after them.", "values": {"is_altermagnet": true, "largest_spin_moment_within_a_sphere_μB": 0.77, "wave_type": "d", "mean_splitting_in_the_top_1_eV_of_filled_states_eV": 0.011, "mean_splitting_in_the_bottom_1_eV_of_empty_states_eV": 0.01, "largest_splitting_in_those_filled_states_eV": 0.071, "is_clearly_below_other_sorts_of_order": false, "best_other_order_less_best_altermagnet_meV_per_magnetic_atom": -0.2}, "structure": {"cell": {"a": 7.093, "b": 7.413, "c": 10.506}, "sites": [["Fr", "4e", 0, 0.25, 0.6231], ["Cu", "4c", 0.25, 0.25, 0.25], ["Ga", "4a", 0, 0, 0], ["F", "4e", 0, 0.25, 0.3125], ["F", "4e", 0, 0.25, 0.9439], ["F", "16j", 0.1885, 0.047, 0.12]], "relaxed_in": "r²SCAN", "starting_structure": "a guess, made by putting other elements into another crystal's structure, with its cell estimated from like compounds, by learned potentials and a fit to DFT's volumes"}, "ground_state": {"method": "r²SCAN", "program": "dft", "energy_above_hull_meV_per_atom": 0, "magnetic_order": "antiferromagnetic"}, "notes_on_the_results": {"notes": ["In the calculated order, spins are opposed in all of the Cu–Cu pairs at 3.55 Å. The real crystal's pattern can be another.", "It is an altermagnet, of d-wave type. No translation or inversion takes one spin's atoms to the other's, but a twofold rotation does. So the two spins' bands are split, with a sign that changes across two surfaces through Γ. Of the orders that were searched, the best that isn't an altermagnet lies within 0.5 meV per Cu of it, which is too close to rank. That compares the best order of each sort on the structure and k-points of the search's rougher runs, and so leaves out what each gains by relaxing. An order that alternates from cell to cell is no altermagnet. For each of the 4 distinct ways to double the cell, the one that is most like this order was also run, with no atom moved from this order's own relaxed structure. The lowest of those, which alternates across the (001) planes, lies within 0.5 meV per Cu of it, which is too close to rank. The energy that is given for the best other order counts the lowest of the doubled cells too.", "The splittings leave out spin–orbit coupling, and are between each band and the same band of the other spin at its k-point. A mean splitting is over a mesh of 251 k-points that is skewed to keep off the planes where symmetry allows no splitting. The largest splitting found in the top 1 eV of the filled states is 0.071 eV, between −0.81 and −0.74 eV from the valence top, at the zone-boundary point k = (0.5, 0, 0.5). Bands are paired in order of energy, which understates a splitting where they cross. Here k is in the reciprocal axes of the conventional cell.", "The remaining notes are on the crystal's structure and ground state.", "Without a U, the gap in r²SCAN of a compound with moments on an open d shell can be several times too narrow."]}, "run_times": {"this_property": ["r²SCAN single point with band energies (18 atoms, 144 k-points, bands at 125 k-points, spin-polarised): 87 s on 16 vCPUs (Intel Xeon).", "r²SCAN single point, 5 runs (spin-polarised): from 36 s (18 atoms, 4×4×4 k-mesh) to 84 s (36 atoms, 32 k-points) on 16 vCPUs (Intel Xeon), summing to 4.6 min.", "Together these used 97 vCPU-minutes."]}}